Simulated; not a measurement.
{"material": "amorphous Hf₄₉La₂₁Zr₁₇Al₁₃ oxynitride with 6% N", "family": "amorphous high-κ oxides", "design": {"base": "Hf", "second": "Zr", "second_percent": 17, "third": "Al", "third_percent": 13, "fourth": "La", "fourth_percent": 21, "nitrogen": 6}, "nominal_atomic_percent": {"Al": 4.68, "Hf": 17.65, "La": 7.56, "N": 3.84, "O": 60.15, "Zr": 6.12}, "method": "One cell of this glass, which learned potentials quenched from the melt and DFT then relaxed. One cell's values scatter about the glass's. Springs kept the hot anions from pairing. So fast a quench leaves more disorder than a real glass has, and the composition may really crystallise or unmix. VASP then calculated the cells in r²SCAN+rVV10 at one k-point, without spin. A cell counts as relaxed if no force is over 0.15 eV/Å. A learned potential proposes how the ions follow a strain or a field, and directions in which it slides are pinned. That can leave one cell's modulus a fifth too high. The moduli are Voigt's averages, an upper bound. Neighbours are counted within 1.32 times the cation's usual distance to its three nearest anions, and their means are over the cations. The mean bond length averages each kind of bond's median. The formation energy is from the elements' crystals and molecules, whose runs had their own cutoff and k-meshes, with no correction. The electrons' responses are plain r²SCAN's. The spectrum is of independent electrons on a finer mesh, with the empty bands raised by HSE06's shift. Tauc's line is fitted where α is 30,000 to 200,000 per cm, and no gap is given where it ends well below the cells' lowest transitions. The index is at 633 nm, from ε∞ in a finite field, with that spectrum's dispersion.", "check_against_measurements": {"summary": "Against measurements on dense films and bulk glasses of oxides and oxynitrides, this method's mean error, and its root-mean-square error in a change, were: density 1% low and 5% (45 cases); Young's modulus 18% low and 21% (29 cases); index 1% high and 3% (34 cases); dielectric constant κ 3% low and 37% (76 cases); Tauc gap 13% low and 23% (31 cases, and 1 with no value). Over amorphous materials of all sorts, they were 1% high and 2% for 50 bond lengths, and 1% high and 13% for 53 coordination numbers. No formation energy or thermal conductivity was compared.", "properties": {"density": {"bar": "met", "least_change_taken_as_resolved": "12%"}, "Young's modulus": {"bar": "missed, with an error in a change of 21% (23% among films), against a bar of 11% and 64% for predicting no change", "least_change_taken_as_resolved": "26%"}, "refractive index": {"bar": "missed, with an error in a change of 4.1% among films, against a bar of 3.5% and 19% for predicting no change", "least_change_taken_as_resolved": "7%"}, "dielectric constant κ": {"bar": "missed, with an error in a change of 37% (45% among films), against a bar of 15% and 90% for predicting no change", "least_change_taken_as_resolved": "57%"}, "Tauc gap": {"bar": "missed, with an error in a change of 23%, against a bar of 9% and 39% for predicting no change", "least_change_taken_as_resolved": "26%"}, "mean bond length": {"bar": "missed, with an error in a change of 2.7% among films, against a bar of 2% and 22% for predicting no change", "least_change_taken_as_resolved": "4%"}, "mean coordination number": {"bar": "missed, with an error in a change of 13% (15% among films), against a bar of 10% and 69% for predicting no change", "least_change_taken_as_resolved": "17%"}}}, "atoms_in_the_cell": {"Al": 4, "Hf": 18, "La": 8, "N": 4, "O": 60, "Zr": 6}, "density_g_per_cm3": 7.596, "youngs_modulus_gpa": 109.373, "mean_coordination": 6.25, "mean_bond_length_angstrom": 2.213, "formation_energy_ev_per_atom": -3.557, "static_dielectric_constant": 20.788, "refractive_index": 2.121, "tauc_gap_ev": 4.262, "bulk_modulus_gpa": 123.085, "shear_modulus_gpa": 40.452, "electronic_dielectric_constant": 4.345, "hse06_gap_between_levels_at_gamma_ev": 4.484, "failures": [], "structure_from_the_learned_potential": {"cubic_cell_side_angstrom": 10.975, "positions_angstrom": {"Al": [[9.079, 8.546, 9.412], [9.894, 2.396, 5.937], [8.199, 4.194, 9.644], [7.766, 4.282, 4.551]], "Hf": [[7.063, 0.795, 10.879], [2.187, 0.954, 6.232], [5.728, 6.056, 7.899], [10.673, 6.077, 8.092], [6.745, 6.453, 0.404], [10.691, 1.554, 1.39], [4.077, 9.377, 5.487], [0.423, 8.886, 0.554], [7.992, 7.948, 6.182], [6.507, 3.61, 1.362], [9.925, 10.224, 4.648], [0.982, 9.486, 7.738], [10.049, 6.153, 4.787], [7.79, 1.21, 3.167], [1.839, 10.875, 2.837], [4.537, 3.424, 6.226], [9.907, 0.577, 8.988], [4.94, 2.756, 9.273]], "La": [[2.974, 6.797, 10.056], [10.489, 5.455, 0.859], [1.349, 3.695, 3.994], [5.864, 9.247, 9.157], [1.265, 3.149, 8.956], [7.106, 0.693, 6.688], [2.922, 10.957, 10.219], [5.38, 6.401, 3.918]], "N": [[8.041, 4.904, 0.37], [10.926, 0.523, 3.215], [6.567, 9.982, 0.603], [3.06, 10.906, 4.544]], "O": [[6.772, 7.771, 2.021], [9.661, 9.822, 10.77], [6.181, 4.183, 5.301], [0.474, 10.502, 5.953], [9.944, 4.454, 9.132], [3.863, 10.868, 1.889], [8.694, 1.261, 1.24], [3.955, 7.376, 1.986], [7.698, 3.292, 3.079], [5.242, 0.777, 9.772], [8.318, 9.868, 5.879], [4.108, 8.971, 10.752], [0.68, 5.376, 5.832], [5.477, 6.767, 9.794], [4.667, 3.24, 2.5], [3.842, 7.253, 7.732], [10.008, 9.634, 8.258], [3.578, 5.073, 5.48], [1.107, 10.908, 0.778], [7.016, 2.81, 10.151], [2.916, 7.637, 4.837], [7.875, 7.905, 10.592], [6.173, 7.076, 6.163], [8.398, 10.219, 3.118], [1.645, 5.475, 8.326], [7.268, 5.035, 8.445], [7.763, 8.218, 8.132], [7.865, 0.134, 9.127], [9.282, 6.488, 6.733], [1.75, 4.553, 10.88], [2.657, 5.038, 2.524], [2.333, 2.007, 2.255], [6.225, 1.514, 1.731], [0.868, 7.636, 7.118], [9.384, 1.83, 7.531], [0.681, 2.333, 5.915], [5.176, 8.986, 3.859], [10.583, 1.901, 10.338], [6.136, 1.063, 4.361], [9.384, 3.952, 5.237], [5.528, 9.911, 6.795], [4.882, 4.03, 10.951], [3.189, 2.221, 7.54], [10.33, 7.256, 9.629], [10.869, 3.388, 2.028], [9.915, 7.842, 1.501], [3.395, 2.387, 4.918], [9.802, 8.15, 4.746], [8.05, 6.021, 4.293], [5.97, 5.395, 1.992], [2.848, 10.143, 7.174], [0.975, 0.604, 8.417], [5.825, 2.408, 7.465], [1.37, 8.955, 2.498], [0.295, 5.964, 3.208], [1.525, 8.991, 9.73], [1.401, 7.075, 0.786], [4.453, 4.52, 8.064], [8.908, 1.267, 4.945], [3.094, 2.336, 10.274]], "Zr": [[3.117, 3.595, 1.076], [5.003, 9.155, 1.732], [2.131, 7.031, 2.76], [4.458, 1.412, 3.266], [2.452, 6.379, 6.505], [8.273, 9.033, 1.45]]}}, "structure_relaxed_by_dft": {"cubic_cell_side_angstrom": 10.944, "positions_angstrom": {"Al": [[9.046, 8.504, 9.362], [9.86, 2.4, 5.956], [8.187, 4.159, 9.591], [7.74, 4.277, 4.533]], "Hf": [[7.027, 0.799, 10.855], [2.194, 0.951, 6.222], [5.744, 6.068, 7.856], [10.649, 6.053, 8.036], [6.733, 6.424, 0.39], [10.655, 1.553, 1.392], [4.078, 9.312, 5.496], [0.424, 8.858, 0.536], [7.952, 7.957, 6.129], [6.51, 3.592, 1.351], [9.902, 10.201, 4.635], [0.99, 9.448, 7.702], [10.004, 6.138, 4.79], [7.758, 1.204, 3.184], [1.84, 10.838, 2.838], [4.519, 3.422, 6.193], [9.876, 0.539, 8.987], [4.894, 2.76, 9.224]], "La": [[2.985, 6.772, 10.047], [10.486, 5.417, 0.844], [1.36, 3.704, 4.026], [5.847, 9.227, 9.125], [1.241, 3.134, 8.927], [7.096, 0.711, 6.699], [2.908, 10.937, 10.176], [5.321, 6.349, 3.89]], "N": [[8.034, 4.883, 0.346], [10.884, 0.516, 3.195], [6.536, 9.95, 0.605], [3.069, 10.855, 4.543]], "O": [[6.749, 7.745, 2.016], [9.643, 9.804, 10.712], [6.142, 4.199, 5.259], [0.496, 10.473, 5.926], [9.928, 4.431, 9.072], [3.839, 10.834, 1.882], [8.655, 1.258, 1.244], [3.94, 7.329, 1.958], [7.691, 3.281, 3.071], [5.219, 0.784, 9.733], [8.325, 9.872, 5.9], [4.085, 8.947, 10.716], [0.637, 5.341, 5.88], [5.468, 6.75, 9.756], [4.663, 3.247, 2.508], [3.856, 7.284, 7.679], [9.983, 9.581, 8.213], [3.495, 5.015, 5.41], [1.097, 10.881, 0.774], [6.997, 2.795, 10.118], [2.921, 7.591, 4.813], [7.856, 7.89, 10.559], [6.136, 7.062, 6.099], [8.349, 10.186, 3.131], [1.662, 5.48, 8.32], [7.247, 4.996, 8.397], [7.721, 8.16, 8.094], [7.833, 0.096, 9.107], [9.244, 6.513, 6.711], [1.725, 4.533, 10.854], [2.658, 5.026, 2.513], [2.337, 2.001, 2.275], [6.193, 1.503, 1.738], [0.876, 7.613, 7.053], [9.344, 1.817, 7.54], [0.678, 2.339, 5.95], [5.156, 8.955, 3.843], [10.552, 1.903, 10.304], [6.111, 1.094, 4.384], [9.339, 3.953, 5.256], [5.553, 9.868, 6.774], [4.866, 4.031, 10.907], [3.208, 2.221, 7.553], [10.299, 7.223, 9.585], [10.847, 3.385, 2.045], [9.891, 7.821, 1.491], [3.362, 2.357, 4.927], [9.759, 8.142, 4.722], [8.025, 6.007, 4.258], [5.974, 5.372, 1.969], [2.864, 10.123, 7.164], [0.971, 0.59, 8.398], [5.821, 2.437, 7.434], [1.364, 8.925, 2.484], [0.317, 5.957, 3.233], [1.521, 8.952, 9.684], [1.4, 7.056, 0.782], [4.435, 4.551, 8.006], [8.895, 1.285, 4.937], [3.074, 2.332, 10.256]], "Zr": [[3.114, 3.584, 1.088], [4.975, 9.117, 1.723], [2.112, 7.015, 2.77], [4.443, 1.406, 3.259], [2.46, 6.341, 6.513], [8.242, 8.996, 1.459]]}}, "run_times": ["melt and quench on the learned potential PET-MAD-S 1.6 (with VASP's single points, to correct its pressure), 6 runs (97 to 100 atoms): 3,718 to 4,695 s each on 4 vCPUs (Intel Xeon).", "r²SCAN+rVV10 relaxation in VASP, 6 runs (97 to 100 atoms): 408 to 2,100 s each on 16 vCPUs (AMD EPYC, Intel Xeon).", "r²SCAN response to a field in VASP, 4 runs (97 to 100 atoms): 1,719 to 3,006 s each on 16 vCPUs (AMD EPYC, Intel Xeon).", "r²SCAN+rVV10 force constants in VASP, 4 runs (97 to 100 atoms): 914 to 1,697 s each on 16 vCPUs (AMD EPYC, Intel Xeon).", "r²SCAN+rVV10 elastic constants in VASP, 6 runs (97 to 100 atoms): 1,038 to 2,237 s each on 16 vCPUs (AMD EPYC, Intel Xeon).", "HSE06 levels in VASP, 4 runs (97 to 100 atoms): 215 to 389 s each on 16 vCPUs (AMD EPYC, Intel Xeon).", "r²SCAN optical spectrum in VASP, 4 runs (97 to 100 atoms): 715 to 1,004 s each on 16 vCPUs (AMD EPYC, Intel Xeon)."]}